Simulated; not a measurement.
{"formula": "Li2CrV(P2O7)2", "space_group": "P1", "property": "magnetic ordering temperature, exchange couplings and magnons", "method": {"name": "r²SCAN+U (U = 1 eV on Cr and 1 eV on V) fit to collinear orders' energies, with a classical Monte Carlo", "program": "The DFT code and UppASD 6.0.2", "known_error": "On oxides and fluorides with a U it was mostly too low, and came within a quarter of the measured ordering temperature for 7 of 9 in our first test but only 1 of 11 in a second, where it gave 0.1 to 2 times the measured one, and it was far too high for a ferromagnetic iodide."}, "notes": ["These values belong to the calculated collinear order, which may well not be the real one, and another order would have others.", "The couplings are from the energies of collinear orders, with the relaxed crystal held. 16 runs were made, in cells of up to 44 atoms. The k-meshes have 20 to 48 points.", "The Curie–Weiss temperature is much rougher than an ordering temperature, and can have the wrong sign where couplings compete.", "A coupling's neighbours are the number of such pairs that an atom of its first site has, on average.", "With a U the couplings and magnons may still be too strong. Classical spins order too low, which can hide that in the temperature.", "The remaining notes are on the crystal's structure and ground state.", "In our tests on oxides, the gap in r²SCAN with a U missed measured ones by 0.5 eV on average, and was about as often too wide as too narrow.", "r²SCAN+U can choose the wrong magnetic order, or give one to a crystal that really has none."], "caution": "The crystal's structure or ground state is in some doubt; see the notes after the results.", "structure": {"cell": {"a": 4.804, "b": 6.964, "c": 8.084, "alpha": 89.68, "beta": 89.73, "gamma": 71.1}, "sites": [["Li", "1a", 0, 0, 0], ["Li", "1a", 0.352, 0.6554, 0.4992], ["Cr", "1a", 0.3936, 0.6004, 0.1377], ["V", "1a", 0.9631, 0.0567, 0.6376], ["P", "1a", 0.3935, 0.2421, 0.4181], ["P", "1a", 0.5813, 0.8024, 0.8185], ["P", "1a", 0.7767, 0.8483, 0.316], ["P", "1a", 0.9733, 0.4123, 0.9262], ["O", "1a", 0.047, 0.2098, 0.839], ["O", "1a", 0.1292, 0.1782, 0.4589], ["O", "1a", 0.2445, 0.4692, 0.9624], ["O", "1a", 0.3119, 0.4453, 0.3298], ["O", "1a", 0.3645, 0.8453, 0.6756], ["O", "1a", 0.4262, 0.8157, 0.9848], ["O", "1a", 0.5662, 0.726, 0.3168], ["O", "1a", 0.5776, 0.2439, 0.5709], ["O", "1a", 0.5883, 0.0823, 0.2859], ["O", "1a", 0.7848, 0.4189, 0.079], ["O", "1a", 0.7812, 0.5729, 0.7908], ["O", "1a", 0.781, 0.9332, 0.8172], ["O", "1a", 0.9297, 0.8338, 0.4817], ["O", "1a", 0.9904, 0.8036, 0.1711]], "relaxed_in": "r²SCAN+U (U = 1 eV on Cr and 1 eV on V)", "starting_structure": "a calculated one from the Alexandria database"}, "values": {"curie_temperature_K": 4.2, "mean_field_temperature_K": 7.0, "curie_weiss_temperature_K": 6.6, "model_keeps_the_order": true, "magnon_bandwidth_meV": 3.4, "spin_wave_stiffness_meV_Å2": 3.7, "exchange_stiffness_pJ_per_m": 0.03, "mean_spins_with_what_they_induce_μB": {"Cr": 3.0, "V": 2.0}, "chief_couplings": [{"pair": "Cr–Cr", "distance_Å": 4.8, "neighbours": 2, "J_meV": 0.24}, {"pair": "V–V", "distance_Å": 4.8, "neighbours": 2, "J_meV": 0.26}, {"pair": "Cr–V", "distance_Å": 5.14, "neighbours": 1, "J_meV": 0.64}, {"pair": "Cr–V", "distance_Å": 5.14, "neighbours": 1, "J_meV": 0.43}, {"pair": "Cr–V", "distance_Å": 5.61, "neighbours": 1, "J_meV": 0.41}, {"pair": "Cr–V", "distance_Å": 5.61, "neighbours": 1, "J_meV": 0.06}, {"pair": "Cr–V", "distance_Å": 6.27, "neighbours": 1, "J_meV": -0.23}]}, "ground_state": {"method": "r²SCAN+U", "program": "dft", "energy_above_hull_meV_per_atom": 0, "magnetic_order": "ferromagnetic", "kind_of_order_is_decided_in_this_method": false}, "notes_on_the_results": {"notes": ["They are fitted to E = −Σ J e·e over pairs of unit vectors, so a positive J favours parallel spins. There are 7 couplings, out to 6.3 Å, which take in those of longer bonds. The fit misses the energies by 0.02 meV per spin, where those energies span 1.6 meV per spin.", "All of one atom's couplings add up to: Cr +1.79, V +1.83 meV.", "In the model this order is stable against every small turn, so no spiral, canting or other order lies lower.", "The magnons are from linear spin-wave theory without anisotropy. Their stiffness is the geometric mean of three principal values that run from 1.0 to 12 meV Å².", "With the same couplings, quantum spins that all had one S would have mean-field and Curie–Weiss temperatures (S + 1)/S times as large as these classical ones. But the model's moments differ in size, and if the real spins do too, no such factor holds.", "The remaining notes are on the crystal's structure and ground state.", "The magnetic order is undecided, since the lowest states are too close to rank with confidence.", "The gap depends on the order: in r²SCAN+U and on the same k-points, another state, with opposed spins and no net moment, has a gap that is 0.11 eV wider."]}, "run_times": {"this_property": ["r²SCAN+U single point, 16 runs (spin-polarised): from 12 s (22 atoms, 48 k-points) to 88 s (44 atoms, 36 k-points) on 16 vCPUs, summing to 12 min.", "UppASD, classical Heisenberg Monte Carlo temperature scan with the model's ground state and spin waves (2 spins and 7 couplings per cell, supercells of some thousands of spins): 21 s on 16 vCPUs (AMD EPYC).", "Together these used 3.3 vCPU-hours."]}}